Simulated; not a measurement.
{"formula": "Y2Au12Si7", "space_group": "P-3", "property": "electric field gradients and quadrupole couplings", "method": {"name": "r²SCAN", "program": "dft", "known_error": "These runs use's own PAW data, which differ from the ground state's."}, "notes": ["The gradients are for atoms at rest. Vzz is the tensor's principal value of largest size. A coupling is the size of eQVzz/h, for the isotope's tabulated quadrupole moment Q (Stone, IAEA, INDC(NDS)-0833, 2021). A site's number counts its element's sites in the structure's order.", "Spin–orbit coupling is left out, which can move the gradients at and beside Au. In our tests it moved some heavy elements' by next to nothing, and Bi's in Bi₂Se₃ by over half."], "caution": "Some of these results are doubtful; see the notes after them.", "structure": {"cell": {"a": 10.093, "c": 4.297}, "sites": [["Y", "2d", "1/3", "2/3", 0.257], ["Au", "6g", 0.078, 0.4631, 0.7443], ["Au", "6g", 0.1259, 0.2666, 0.2849], ["Si", "1a", 0, 0, 0], ["Si", "6g", 0.1127, 0.7166, 0.78]], "relaxed_in": "r²SCAN", "starting_structure": "a calculated one from the Alexandria database"}, "values": {"sites": {"Y": {"Vzz_1e21_V_per_m2": -2.61, "asymmetry": 0.0}, "Au1": {"Vzz_1e21_V_per_m2": -11.2, "asymmetry": 0.65, "Vzz_axis": "at right angles to c (towards a neighbouring Si)", "isotope": "197Au", "quadrupole_coupling_size_MHz": 148, "highest_NQR_line_MHz": 78.8}, "Au2": {"Vzz_1e21_V_per_m2": -8.83, "asymmetry": 0.85, "Vzz_axis": "at 39° to its shortest bond (to Si)", "isotope": "197Au", "quadrupole_coupling_size_MHz": 117, "highest_NQR_line_MHz": 65.1}, "Si1": {"Vzz_1e21_V_per_m2": 0.96, "asymmetry": 0.0}, "Si2": {"Vzz_1e21_V_per_m2": 0.82, "asymmetry": 0.54}}}, "ground_state": {"method": "r²SCAN", "program": "dft", "energy_above_hull_meV_per_atom": 100, "magnetic_order": "none"}, "notes_on_the_results": {"notes": ["By Löwdin's projections in the DFT code, Au1's d orbitals hold 9.59 electrons, and dxy + dx²−y² − (dxz + dyz)/2 − dz² is +0.03, with z along the axis of Vzz; Au2's d orbitals hold 9.59 electrons, and dxy + dx²−y² − (dxz + dyz)/2 − dz² is +0.04, with z along the axis of Vzz. These counts move charge from anions to cations, so they compare only between sites with like neighbours, and to about 0.03 electron. A positive imbalance makes Vzz more positive, but uneven p orbitals, which aren't counted, often outweigh it.", "The gradient at Au1 and Au2 is less sure than the known error says. Those of linear gold(I) were 11 to 38% too small, and those of square-planar gold(III) up to 1.9 mm/s off, most of all where the measured one is near zero.", "At Y, Si1 and Si2, a coarser mesh of k-points may change the gradient by up to a quarter, or by 0.04 × 10²¹ V/m² where it is small.", "Where the asymmetry is near 1, Vzz's sign and axis say little."]}, "run_times": {"this_property": ["r²SCAN single point with electric field gradients (21 atoms, 648 k-points): 41 s on 16 vCPUs (Intel Xeon).", "r²SCAN single point with electric field gradients on a coarser k-mesh as a check (21 atoms, 300 k-points): 91 s on 4 vCPUs (Intel Xeon).", "r²SCAN single point (21 atoms, 300 k-points): 47 s on 16 vCPUs (Intel Xeon).", "Together these used 30 vCPU-minutes."]}}